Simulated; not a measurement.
{"formula": "Cs2Cu2ZrSe4", "space_group": "C222", "property": "electric field gradients and quadrupole couplings", "method": {"name": "r²SCAN+rVV10", "program": "dft", "known_error": "In our tests on 74 crystals, 83 quadrupole couplings of various elements lay typically 10% from the measured ones, and within 25% four times in five, though small ones can be far off."}, "notes": ["The gradients are for atoms at rest. Vzz is the tensor's principal value of largest size. A coupling is the size of eQVzz/h, for the isotope's tabulated quadrupole moment Q (Stone, IAEA, INDC(NDS)-0833, 2021). A site's number counts its element's sites in the structure's order.", "The remaining notes are on the crystal's structure and ground state.", "r²SCAN+rVV10 puts Cu's and Ag's filled d levels too high, so such a compound's gap is typically 0.6 to 1.1 eV too narrow, and can close."], "values": {"sites": {"Cs": {"Vzz_1e21_V_per_m2": -5.13, "asymmetry": 0.01, "isotope": "133Cs", "quadrupole_coupling_size_MHz": 0.425, "highest_NQR_line_MHz": 0.091}, "Cu1": {"Vzz_1e21_V_per_m2": 1.38, "asymmetry": 0.07, "Vzz_axis": "along b", "isotope": "63Cu", "quadrupole_coupling_size_MHz": 7.34, "highest_NQR_line_MHz": 3.67}, "Cu2": {"Vzz_1e21_V_per_m2": 1.4, "asymmetry": 0.09, "Vzz_axis": "along b", "isotope": "63Cu", "quadrupole_coupling_size_MHz": 7.43, "highest_NQR_line_MHz": 3.72}, "Zr": {"Vzz_1e21_V_per_m2": 4.57, "asymmetry": 0.04, "isotope": "91Zr", "quadrupole_coupling_size_MHz": 19.5, "highest_NQR_line_MHz": 5.84}, "Se": {"Vzz_1e21_V_per_m2": 12.2, "asymmetry": 0.68}}}, "structure": {"cell": {"a": 5.918, "b": 14.398, "c": 5.923}, "sites": [["Cs", "4k", 0.25, 0.25, 0.2579], ["Cu", "2a", 0, 0, 0], ["Cu", "2c", 0.5, 0, 0.5], ["Zr", "2b", 0, 0.5, 0], ["Se", "8l", 0.2461, 0.0952, 0.747]], "relaxed_in": "r²SCAN+rVV10", "starting_structure": "a calculated one, made by putting other elements into a structure from the Materials Project or the Crystallography Open Database and relaxing it with the learned potential PET-OMat"}, "ground_state": {"method": "r²SCAN+rVV10", "program": "dft", "energy_above_hull_meV_per_atom": 13, "magnetic_order": "none"}, "notes_on_the_results": {"notes": ["By Löwdin's projections, Cu1's d orbitals hold 9.78 electrons, and dxy + dx²−y² − (dxz + dyz)/2 − dz² is −0.02, with z along the axis of Vzz; Cu2's d orbitals hold 9.79 electrons, and dxy + dx²−y² − (dxz + dyz)/2 − dz² is −0.02, with z along the axis of Vzz. These counts move charge from anions to cations, so they compare only between sites with like neighbours, and to about 0.03 electron. A positive imbalance makes Vzz more positive, but uneven p orbitals, which aren't counted, often outweigh it."]}, "run_times": {"this_property": ["r²SCAN+rVV10 single point with electric field gradients (9 atoms, 160 k-points): 71 s on 4 vCPUs (Intel Xeon).", "r²SCAN+rVV10 single point (9 atoms, 160 k-points): 83 s on 4 vCPUs (Intel Xeon).", "Together these used 10 vCPU-minutes."]}}